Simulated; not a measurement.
{"formula": "Rb5I4Br", "space_group": "I4/mmm", "property": "effective masses", "method": {"name": "r²SCAN+rVV10 without spin–orbit coupling or phonons, as the bare bands' conductivity masses, averaged over each edge's carriers at 300 K", "program": "The DFT code and BoltzTraP2 26.3.1", "known_error": "In our tests against HSE06 with spin–orbit coupling, r²SCAN's mean masses were 8% off for the electrons of 12 semiconductors and 13% off for the holes of nine, which were mostly too light."}, "notes": ["A carrier's mass is the harmonic mean over directions.", "The distance to the next band is the least at one k-point, among the states within 0.1 eV of the edge.", "Spin–orbit coupling on its heavy atoms can change the masses markedly.", "Spin–orbit coupling splits a degenerate valence top, and can make the holes' density-of-states mass lighter.", "The remaining notes are on the crystal's structure and ground state.", "The gap of a halide in r²SCAN+rVV10 is typically 25 to 35% too narrow, by our tests.", "With spin–orbit coupling a gap in r²SCAN+rVV10 is usually too narrow, so it needn't be nearer the real one than the gap without."], "structure": {"cell": {"a": 5.111, "c": 36.045}, "sites": [["Rb", "2a", 0, 0, 0], ["Rb", "4e", 0, 0, 0.2002], ["Rb", "4e", 0, 0, 0.404], ["I", "4e", 0, 0, 0.0994], ["I", "4e", 0, 0, 0.3017], ["Br", "2b", 0, 0, 0.5]], "relaxed_in": "r²SCAN+rVV10", "starting_structure": "a calculated one from the Alexandria database"}, "values": {"electron_mass_mₑ": 0.37, "electron_masses_by_direction_mₑ": {"in the ab plane": 0.36, "along c": 0.39}, "electron_density_of_states_mass_mₑ": 0.36, "effective_density_of_conduction_states_at_300_K_per_cm3": 5.5e+18, "conduction_bottom_at": "Γ", "distance_to_the_next_conduction_band_eV": 0.53, "hole_mass_mₑ": 2.6, "hole_masses_by_direction_mₑ": {"in the ab plane": 1.8, "along c": 34}, "hole_density_of_states_mass_mₑ": 3.9, "effective_density_of_valence_states_at_300_K_per_cm3": 2e+20, "valence_top_at": "Γ", "distance_to_the_next_valence_band_eV": 0.0}, "ground_state": {"method": "r²SCAN+rVV10", "program": "dft", "energy_above_hull_meV_per_atom": 8, "magnetic_order": "none"}, "notes_on_the_results": {"notes": ["Two bands meet at the valence top, to within 5 meV."]}, "run_times": {"this_property": ["r²SCAN+rVV10 single point with band energies, 2 runs (10 atoms, 25 k-points): 20 s (bands at 21 k-points) and 23 s (bands at 27 k-points) on 4 vCPUs (Intel Xeon).", "r²SCAN+rVV10 single point with band energies, 4 runs (10 atoms, 25 k-points): from 10 s (bands at 68 k-points) to 41 s (bands at 320 k-points) on 16 vCPUs (Intel Xeon), summing to 88 s.", "BoltzTraP2, band interpolation and Boltzmann transport (10 atoms, 12 bands, 183 irreducible k-points): 9 s on 4 vCPUs (AMD EPYC).", "Together these used 27 vCPU-minutes."]}}